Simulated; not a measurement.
{"material": "Tb on GaSb(001)", "family": "semiconductors under one contact", "design": {"semiconductor": "GaSb", "face": "(001)", "contact": "Tb"}, "name": "Tb on GaSb(001)", "semiconductor": "GaSb", "semiconductor_face": "(001)", "contact": "Tb", "contact_structure": "hcp", "contact_space_group": "P6_3/mmc", "spin": "none, so any magnetic order is left out", "terminating_element": null, "segregated_element": null, "method": "Periodic cells of alternating semiconductor and contact, each with two interfaces and its own orientation of the contact, which takes the strain. The learned potential PET-MAD chose each cell's endings and arrangement. Our DFT code then relaxed all but the semiconductor's middle in r²SCAN (PAW, 480 eV). A barrier joins r²SCAN's Fermi level to the bulk's HSE06 band edges through the electrostatic potential in that middle, with spin–orbit coupling in the valence edge. It and the interface energy are means of the cell's two interfaces. The interface energy is against the bulk semiconductor and the strained contact, whose strain energy is the learned potential's, at the chemical potentials given, which are in the middle of any range that is left free, and against the pure element for any added atoms. That with no reservoir has each cell at the potentials that favour it least, of those that the two crystals allow. A relaxation has settled once its forces are under 0.12 eV/Å and the next step promises under 0.03 eV, or once they are under 0.35 eV/Å and two steps have gained under 0.03 eV.", "check_against_measurements": {"summary": "The calculated electron barriers were compared with 84 published values, for cleanly laid metals and a few silicides on 16 semiconductors, and their difference between two semiconductors under one contact was 0.42 eV off (root mean square), or 0.38 eV without two partly finished cases. Diamond, SiC, GaN and ZnO were then set aside, as their barriers had been 0.6 to 1.2 eV off in separate checks of changing the contact, and on the other eleven it was 0.30 eV off, against 0.58 eV for predicting none, with barriers that were 0.16 eV too low on average, and nearly 0.4 eV on ZnS, ZnTe and CdTe. The difference between two contacts on one III–V crystal was worse than predicting none, and so was that between two nitrides or other such compounds on Si or Ge. On Ge, counting a later comparison, six of the seven contacts that were calculated under 0.35 eV measure 0.49 to 0.60. The ordered alloys, InAs, GaSb, AlSb, AlP, BP, BAs, BeTe, CdSe, the polar faces of CdS, compound contacts on any of these but Si and Ge, hole barriers, interface energies and the effect of changing the face are unchecked.", "properties": {"electron barrier": {"bar": "missed, with an error in a change of 0.42 eV, against a bar of 0.40 and 1.50 for predicting no change, once two partly finished cases are counted", "least_change_taken_as_resolved": "0.45 eV"}}, "failed": {"a barrier's change between two contacts on one III–V crystal": "an error in a change of 0.22 eV, against a bar of 0.40 and 0.17 for predicting no change", "a barrier's change between two nitrides or other such compounds on Si or Ge": "an error in a change of 0.36 eV, against a bar of 0.40 and 0.26 for predicting no change"}}, "known_limit": "Where our DFT code holds a lanthanide's 4f shell in the core, it uses pslibrary's PAW files with an added f projector. That projector was set by agreement with VASP, so a repeat in VASP isn't wholly independent.", "notes": ["the 4f electrons of Tb are held in the core, as for a trivalent atom", "every interface is clean and at 0 K; the search lets the outer 3 to 4 Å of each crystal mix, which for a reactive metal can take up most or all of the contact, as that may be only 11 Å thick", "the search is short and can miss the lowest arrangement, and the barriers have no image lowering or band bending", "the k-mesh is shifted to leave out the zone's centre, so states at a band's very edge aren't sampled; a negative barrier means that the Fermi level lies in the band, and its size is rough", "VASP supplied the band edges' small steps from the k-mesh to the true extrema, and the spin–orbit shift", "the learned potential was given Y in place of Tb"], "caution": "Some of these results are doubtful; see the notes after them.", "electron_barrier_eV": -0.1, "hole_barrier_eV": 0.64, "hse06_band_gap_eV": 0.54, "interface_energy_J_per_m2": -2.83, "interface_energy_with_no_reservoir_J_per_m2": -2.73, "values_are": "means over the cells", "cells_without_a_result": 0, "barrier_standard_error_eV": 0.14, "barrier_standard_error_is": "from the 0.14 eV by which such a contact's cells usually scatter", "chemical_potentials_against_the_elements_eV": {"Ga": -0.23, "Sb": -0.23, "Tb": 0.0}, "cells": [{"contact_face": "(0001)", "contact_strains_percent": [0.7, -3.1], "area_angstrom2": 56.4, "formula": "Ga24Sb27Tb26", "electron_barrier_eV": -0.1, "hole_barrier_eV": 0.64, "interface_energy_J_per_m2": -2.83, "rough_electron_barriers_at_the_semiconductors_upper_and_lower_faces_from_the_field_in_its_middle_eV": [-0.17, -0.02], "k_mesh": [6, 4, 1], "largest_force_eV_per_angstrom": 0.091, "relaxation_settled": true, "thickest_mixed_layer_angstrom": 4.9, "contact_atoms": 26, "contact_atoms_over_3.6_angstrom_from_the_semiconductors": 5, "structure_from_the_learned_potential": {"lattice_angstrom": [[4.336, 4.336, 0.0], [-8.672, 4.336, 0.0], [-2.86, 0.675, 39.211]], "species": ["Tb", "Tb", "Tb", "Tb", "Tb", "Ga", "Ga", "Sb", "Tb", "Tb", "Tb", "Sb", "Sb", "Ga", "Ga", "Tb", "Tb", "Tb", "Sb", "Sb", "Sb", "Ga", "Ga", "Ga", "Sb", "Sb", "Sb", "Ga", "Ga", "Ga", "Sb", "Sb", "Sb", "Ga", "Ga", "Ga", "Sb", "Sb", "Sb", "Ga", "Ga", "Ga", "Sb", "Sb", "Sb", "Ga", "Ga", "Ga", "Sb", "Sb", "Sb", "Ga", "Ga", "Ga", "Sb", "Sb", "Sb", "Tb", "Tb", "Ga", "Ga", "Tb", "Tb", "Tb", "Sb", "Sb", "Sb", "Tb", "Tb", "Tb", "Tb", "Tb", "Tb", "Tb", "Tb", "Tb", "Tb"], "cartesian_positions_angstrom": [[1.265, 5.44, -18.279], [-6.015, 3.672, -18.204], [-4.898, 6.929, -18.236], [-2.25, 4.546, -18.198], [0.272, 2.053, -18.204], [-0.144, 4.181, -16.14], [-8.526, 4.405, -16.131], [-4.286, 4.403, -15.815], [2.173, 2.237, -14.853], [-2.058, 2.125, -14.815], [-2.136, 6.471, -14.784], [0.162, 4.379, -13.484], [-8.629, 4.332, -13.458], [-5.402, 4.405, -13.019], [-2.686, 4.251, -12.686], [-0.064, 6.502, -11.243], [-0.058, 2.201, -11.242], [-4.25, 6.511, -11.222], [2.166, 4.336, -10.25], [-6.497, 4.378, -10.161], [-2.154, 4.336, -9.961], [4.302, 4.336, -8.509], [0.15, 4.334, -8.437], [-4.42, 4.342, -8.425], [-4.339, 6.527, -6.924], [0.002, 2.149, -6.928], [0.001, 6.503, -6.913], [-2.168, 2.168, -5.366], [-2.168, 6.504, -5.366], [2.168, 2.168, -5.366], [-2.168, 4.336, -3.833], [-6.504, 4.336, -3.833], [2.168, 4.336, -3.833], [4.336, 4.336, -2.3], [0.0, 4.336, -2.3], [-4.336, 4.336, -2.3], [0.0, 2.168, -0.766], [0.0, 6.504, -0.766], [-4.336, 6.504, -0.766], [-2.168, 6.504, 0.766], [2.168, 2.168, 0.766], [-2.168, 2.168, 0.766], [-6.504, 4.336, 2.3], [2.168, 4.336, 2.3], [-2.168, 4.336, 2.3], [0.0, 4.336, 3.833], [-4.336, 4.336, 3.833], [0.0, 0.0, 3.833], [0.0, 6.504, 5.366], [-4.336, 6.504, 5.366], [0.0, 2.168, 5.366], [2.17, 2.16, 6.895], [-2.186, 2.113, 6.901], [-2.149, 6.555, 6.902], [-2.165, 4.334, 8.451], [2.264, 4.308, 8.595], [-6.571, 4.353, 8.609], [0.008, 2.232, 9.492], [-4.326, 6.434, 9.505], [-0.017, 5.286, 9.954], [-4.298, 3.36, 9.982], [2.134, 4.339, 11.818], [-6.46, 4.331, 11.832], [-2.164, 4.339, 11.88], [-0.04, 2.107, 12.582], [-4.291, 6.569, 12.601], [-4.331, 2.169, 12.935], [-2.386, 2.538, 15.197], [-4.308, 8.695, 15.066], [-5.121, 5.006, 15.174], [0.814, 3.627, 15.16], [-1.927, 6.122, 15.215], [-5.774, 7.181, 17.979], [-6.7, 3.748, 18.116], [0.278, 5.471, 18.085], [-0.565, 1.988, 18.061], [-3.186, 4.576, 18.071]]}, "structure_relaxed_in_r2scan": {"lattice_angstrom": [[4.336, 4.336, 0.0], [-8.672, 4.336, 0.0], [-2.869, 0.652, 39.128]], "species": ["Tb", "Tb", "Tb", "Tb", "Tb", "Ga", "Ga", "Sb", "Tb", "Tb", "Tb", "Sb", "Sb", "Ga", "Ga", "Tb", "Tb", "Tb", "Sb", "Sb", "Sb", "Ga", "Ga", "Ga", "Sb", "Sb", "Sb", "Ga", "Ga", "Ga", "Sb", "Sb", "Sb", "Ga", "Ga", "Ga", "Sb", "Sb", "Sb", "Ga", "Ga", "Ga", "Sb", "Sb", "Sb", "Ga", "Ga", "Ga", "Sb", "Sb", "Sb", "Ga", "Ga", "Ga", "Sb", "Sb", "Sb", "Tb", "Tb", "Ga", "Ga", "Tb", "Tb", "Tb", "Sb", "Sb", "Sb", "Tb", "Tb", "Tb", "Tb", "Tb", "Tb", "Tb", "Tb", "Tb", "Tb"], "cartesian_positions_angstrom": [[1.242, 5.446, -18.239], [-6.01, 3.675, -18.136], [-4.873, 6.916, -18.219], [-2.26, 4.518, -18.182], [0.266, 2.038, -18.192], [-0.166, 4.15, -16.119], [-8.484, 4.424, -16.113], [-4.259, 4.424, -15.744], [2.173, 2.234, -14.861], [-2.074, 2.105, -14.81], [-2.112, 6.49, -14.749], [0.174, 4.366, -13.481], [-8.641, 4.319, -13.464], [-5.42, 4.418, -12.993], [-2.677, 4.248, -12.701], [-0.065, 6.518, -11.255], [-0.081, 2.196, -11.283], [-4.234, 6.492, -11.243], [2.169, 4.33, -10.232], [-6.506, 4.386, -10.138], [-2.157, 4.333, -9.959], [4.293, 4.336, -8.496], [0.137, 4.337, -8.444], [-4.41, 4.346, -8.429], [-4.341, 6.523, -6.912], [0.002, 2.156, -6.919], [0.002, 6.505, -6.907], [-2.168, 2.168, -5.366], [-2.168, 6.504, -5.366], [2.168, 2.168, -5.366], [-2.168, 4.336, -3.833], [-6.504, 4.336, -3.833], [2.168, 4.336, -3.833], [4.336, 4.336, -2.3], [0.0, 4.336, -2.3], [-4.336, 4.336, -2.3], [0.0, 2.168, -0.766], [0.0, 6.504, -0.766], [-4.336, 6.504, -0.766], [-2.168, 6.504, 0.766], [2.168, 2.168, 0.766], [-2.168, 2.168, 0.766], [-6.504, 4.336, 2.3], [2.168, 4.336, 2.3], [-2.168, 4.336, 2.3], [0.0, 4.336, 3.833], [-4.336, 4.336, 3.833], [0.0, 0.0, 3.833], [0.0, 6.504, 5.366], [-4.336, 6.504, 5.366], [0.0, 2.168, 5.366], [2.167, 2.161, 6.919], [-2.191, 2.104, 6.92], [-2.143, 6.557, 6.921], [-2.166, 4.33, 8.518], [2.255, 4.328, 8.647], [-6.563, 4.327, 8.654], [0.038, 2.204, 9.477], [-4.355, 6.45, 9.497], [0.006, 5.297, 9.955], [-4.326, 3.342, 9.981], [2.13, 4.286, 11.819], [-6.443, 4.378, 11.832], [-2.155, 4.335, 11.821], [-0.095, 2.079, 12.617], [-4.235, 6.586, 12.63], [-4.341, 2.152, 12.872], [-2.413, 2.554, 15.166], [-4.325, 8.688, 15.093], [-5.143, 5.013, 15.174], [0.819, 3.638, 15.131], [-1.927, 6.117, 15.219], [-5.733, 7.194, 17.964], [-6.695, 3.78, 18.114], [0.284, 5.512, 18.046], [-0.527, 2.007, 17.993], [-3.166, 4.589, 18.037]]}}], "notes_on_the_results": {"notes": ["in cell 1 the two interfaces together are rich in the semiconductor's anions, as the search could choose among a face's endings and add atoms; a real contact with fewer to draw on could have another barrier", "at electron barriers under 0.20 eV the Fermi level is inside r²SCAN's own conduction band, whose electrons may hold the barrier up", "in its cell the two crystals have mixed, so the interface isn't abrupt: the barrier there is that of the mixed layer found, and not of the contact's own crystal and face, and the interface energy includes the heat of that reaction, as far as this thin cell and short search let it go", "the search could add or remove atoms at the chemical potentials given, as if from a reservoir, and the interface energy includes what that gained; had the two crystals been their only source, with pure elements left over, the same cells would give −2.73 J/m², or less if those elements reacted in turn", "the calculated gap is 0.2 to 0.4 eV narrower than the measured one"]}, "run_times": ["structure search with the learned potential PET-MAD (77 atoms): 271 s on 16 vCPUs (Intel Xeon).", "r²SCAN relaxation in our DFT code (77 atoms): 69 s on 16 vCPUs (AMD EPYC).", "r²SCAN single point in our DFT code (77 atoms): 1,144 s on 16 vCPUs (Intel Xeon)."]}